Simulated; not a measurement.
{"formula": "CaLaIn2", "space_group": "P4/mmm", "property": "relaxed structure and formation energy", "method": {"name": "r²SCAN", "program": "dft", "known_error": "On alloys and other crystals with few anions or none in our tests, it missed measured formation enthalpies by 0.05 eV per atom and volumes by 1.5% on average. Its competing phases and elements may have used any of our builds. Put on one zero, their energies agreed within 0.13 meV per atom in nine of ten, but about one magnetic run in fifty ended in another state."}, "notes": ["The hull is built from a list of measured and predicted phases of these elements, in the same method. Most of those were relaxed by a learned potential and then loosely by DFT, which in a few left the potential's cell as it was.", "The states at the Fermi level are averaged over about 0.1 eV.", "The formation energy is relative to fcc Ca, double hcp La and tetragonal In."], "structure": {"cell": {"a": 5.481, "c": 4}, "sites": [["Ca", "1a", 0, 0, 0], ["La", "1c", 0.5, 0.5, 0], ["In", "2e", 0, 0.5, 0.5]], "relaxed_in": "r²SCAN", "before_relaxation": {"source": "a calculated one from the Alexandria database", "space_group": "Cmmm", "cell": {"a": 7.27, "b": 9.282, "c": 3.512}, "sites": [["Ca", "2a", 0, 0, 0], ["La", "2b", 0.5, 0, 0], ["In", "4f", 0.25, 0.25, 0.5]]}}, "values": {"formation_energy_eV_per_atom": -0.605, "energy_above_hull_meV_per_atom": 18, "cohesive_energy_eV_per_atom": 3.31, "band_gap_eV": 0.0, "states_at_fermi_level_per_eV_per_atom": 0.52, "unenhanced_sommerfeld_coefficient_mJ_per_K2_per_mol_of_atoms": 1.22, "density_g_per_cm3": 5.65, "volume_Å3_per_atom": 30.05, "magnetic_order": "none", "dimensions_of_bonding": 3, "is_polar": false, "nearest_neighbours_Å": {"Ca–In": 3.39, "La–In": 3.39}, "neighbours": {"Ca": "8 In at 3.39 Å and 4 La at 3.88 Å", "La": "8 In at 3.39 Å, 4 Ca at 3.88 Å and 2 La at 4.00 Å", "In": "4 Ca at 3.39 Å and 4 La at 3.39 Å"}, "shortest_distances_of_other_pairs_Å": {"In–In": 3.88}, "lowest_mixture_of_other_formulas": [{"formula": "CaIn", "space_group": "I4/mmm", "share_of_atoms": 0.5, "formation_energy_eV_per_atom": -0.586, "structure_is_from": "the Materials Project"}, {"formula": "LaIn", "space_group": "I4/mmm", "share_of_atoms": 0.5, "formation_energy_eV_per_atom": -0.66, "structure_is_from": "our own calculations"}], "energy_above_that_mixture_meV_per_atom": 18}, "notes_on_the_results": {"notes": ["DFT reaches this structure both by itself and after a learned potential has taken the relaxation's first steps. No distortion of lower symmetry was looked for, except any that an order of spins or orbitals brings, so the crystal may be unstable against one.", "The crystal's relaxation began in space group Cmmm with 4 atoms in the primitive cell, and ended within 0.03 Å of the higher symmetry of space group P4/mmm.", "Another structure of this formula, one built by analogy with a form of CaCeIn₂, in space group Fm-3m, lies 11 meV per atom below the crystal. That structure has a formation energy of −0.616 eV per atom and 29.7 Å³ per atom, and is listed with 4 atoms in its primitive cell. On its own mesh of k-points, that structure's gap is zero in r²SCAN.", "No lower state came from starting with parallel or opposed spins."]}, "run_times": {"relaxation_and_ground_state": ["The learned potential PET-MAD, first guess at the structure, which DFT may not use (4 atoms): 17 s on 4 vCPUs (Intel Xeon).", "r²SCAN single point, 10 runs: from 8 s (4 atoms, 300 k-points, light settings) to 34 s (8 atoms, 160 k-points, spin-polarised, light settings) on 4 vCPUs (Intel Xeon), summing to 3.0 min.", "r²SCAN single point (8 atoms, 160 k-points, spin-polarised, light settings): 8 s on 16 vCPUs (Intel Xeon).", "r²SCAN relaxation, 4 runs (4 atoms): from 13 s (300 k-points, 2 steps) to 21 s (300 k-points, 6 steps) on 4 vCPUs (Intel Xeon), summing to 63 s.", "r²SCAN relaxation (4 atoms, 1,728 k-points, 5 steps): 9 s on 16 vCPUs (AMD EPYC).", "r²SCAN single point with band energies (4 atoms, 350 k-points, bands at 274 k-points): 17 s on 4 vCPUs (Intel Xeon).", "Together these used 23 vCPU-minutes."]}}